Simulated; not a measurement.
{"formula": "BaAlNbO5", "space_group": "C2/c", "property": "point defect", "of": {"defect": "Al on Nb's site"}, "method": {"name": "HSE06 supercell at one k-point, with the atoms held where r²SCAN left them after a search in PBEsol, and corrected for its size", "program": "VASP 6.6.1, with our DFT code for the band gap and the permittivities, and pydefect 0.10.1 for the correction", "known_error": "This sort of defect wasn't checked systematically, but donors' levels deeper than 0.1 eV were 0.3 eV from measured ones on average, and anion vacancies' 0.5 eV; it binds localised holes less deeply than our study in r²SCAN, by up to 2 eV in the widest gaps."}, "notes": ["Charges from +2 to −2 were calculated, in a supercell of 80 atoms whose images lie 10.6 Å apart. There, at one mean-value k-point, away from Γ, VASP relaxed 18 defect structures with PBEsol, and then, with r²SCAN, the best at each charge that the defect held. A relaxation stops, often at its first step in the second functional, once it is predicted to gain under 4 meV more in the first or 8 meV in the second, and that gain is counted. One that runs out of steps may have up to 50 meV left. The size correction (after Kumagai and Oba) uses a static permittivity of 13 to 146 by axis.", "This Al has no valence electron left to give once the defect's charge is −2, so at 0 the further holes are on the host's atoms. Only the nearest neighbours are listed, so longer bonds may be left out.", "In such a compound of Nb, HSE06's gap may be too wide as well as too narrow, and the levels' depths err with it.", "The remaining notes are on the crystal's structure and ground state.", "In a wide-gap oxide of Ti, V, Nb, Ta, Mo or W, the gap in r²SCAN is typically 0 to 15% below the measured edge of absorption, by our tests."], "caution": "Some of these results are doubtful; see the notes after them.", "values": {"host_band_gap_eV": 4.48, "stable_charges": null, "transition_levels": [{"charges": "+1/0", "above_valence_band_eV": null, "below_conduction_band_eV": null}, {"charges": "0/-1", "above_valence_band_eV": null, "below_conduction_band_eV": null}, {"charges": "-1/-2", "above_valence_band_eV": 1.59, "below_conduction_band_eV": 2.89}]}, "structure": {"cell": {"a": 7.042, "b": 9.358, "c": 7.524, "beta": 114.39}, "sites": [["Ba", "4e", 0, 0.3321, 0.25], ["Al", "4e", 0, 0.6898, 0.25], ["Nb", "4a", 0, 0, 0], ["O", "4e", 0, 0.0556, 0.25], ["O", "8f", 0.0856, 0.1989, 0.605], ["O", "8f", 0.204, 0.4281, 0.8987]], "relaxed_in": "r²SCAN", "starting_structure": "a guess, made by putting other elements into a known structure and scaling its cell"}, "ground_state": {"method": "r²SCAN", "program": "our DFT code", "energy_above_hull_meV_per_atom": 56, "magnetic_order": "none"}, "notes_on_the_results": {"notes": ["VASP then ran HSE06 on five of the defect's structures and on the perfect cell, with the atoms held. Those are the states that were stable in r²SCAN or might become so, and the hybrid hasn't tested any other charge. The valence-band top is the perfect cell's highest level, moved by r²SCAN's step from its k-point to the true top, and the gap of 4.5 eV is HSE06's by our DFT code.", "The study in r²SCAN has these doubts. The closed shell at a charge of 0 came out unstable beside a stable open one, from whose structure it wasn't started. So a lower form or spin of it may have been missed, and its energy and levels aren't settled. By this method a hole also traps itself in the perfect crystal, by 0.91 eV, so no more than the rest of its depth binds it to the defect. The hybrid ran only on its structures, so a level beside a charge of 0 isn't settled here either.", "As the Fermi level rises through the gap, the defect's charge seems to go from +1 to 0, then −1, then −2. (+1/0) isn't settled, and came out 0.91 eV above the valence-band top and 3.57 eV below the conduction-band bottom. (0/−1) isn't settled, and came out 1.40 eV above the valence-band top and 3.08 eV below the conduction-band bottom. (−1/−2) lies 1.59 eV above the valence-band top and 2.89 eV below the conduction-band bottom.", "Counting from the valence-band top, the study from r²SCAN's energies, in the same gap, has (+1/−1) unsettled at 0.91 eV; (−1/−2) at 1.99 eV. That study's energy at a charge of −1 isn't plain r²SCAN's, whose self-interaction tends to spread a carrier. The trapped hole's energy is taken from its orbital, as calculated in the same structure without that carrier. Not all of that study's levels are settled.", "At a charge of −2, it has 6 O at 1.88 to 1.99 Å, where Nb had 6 O at 1.95 to 2.02 Å. At a charge of −1, with one unpaired electron and 91% of the atoms' spin on two O, it has 6 O at 1.87 to 2.12 Å, where Nb had 6 O at 1.95 to 2.02 Å. At a charge of 0, it has 5 O at 1.81 to 1.95 Å, where Nb had 6 O at 1.95 to 2.02 Å (of which 1 O is now 2.23 Å away), and lies 0.3 Å off the site, and two O have formed a bond of 1.52 Å. At a charge of +1, with one unpaired electron and 91% of the atoms' spin on two O, it has 6 O at 1.79 to 2.14 Å, where Nb had 6 O at 1.95 to 2.02 Å, and lies 0.3 Å off the site, and one O atom has moved 0.8 Å off its site, and two O have formed a bond of 1.49 Å.", "At a charge of 0, HSE06 leaves a force of 1.1 eV/Å, net of any in the perfect cell, on an atom, so that state might gain up to some tenths of an eV by relaxing. With self-interaction taken out, the study in r²SCAN traps a hole 1.99 eV from the valence-band top, at a charge of −1. Methods can differ by half an eV or more on such a carrier, even on one structure."]}, "run_times": {"this_property": ["Our DFT code, r²SCAN single point (16 atoms, 45 k-points): 12 s on 4 vCPUs (Intel Xeon).", "Our DFT code, HSE06 single point with band energies (16 atoms, 24 k-points, bands at 5 k-points): 64 s on 16 vCPUs (Intel Xeon).", "Our DFT code, r²SCAN single point with band energies (16 atoms, 84 k-points, bands at 4 k-points): 24 s on 4 vCPUs (Intel Xeon).", "Our DFT code, r²SCAN DFPT Γ-point phonons, permittivity and Born charges with their ground state (16 atoms, 45 k-points, further k-points of its own for the field's response): 67 s on 16 vCPUs (Intel Xeon).", "Our DFT code, r²SCAN DFPT Γ-point phonons with their ground state (16 atoms, 160 k-points): 63 s on 16 vCPUs (Intel Xeon).", "pydefect, finite-size charge corrections, 27 runs: 2 to 9 s each on 4 vCPUs, summing to 96 s.", "Its runs, timed or not, include those on the perfect crystal, and the semilocal search for the defect's structures."]}}